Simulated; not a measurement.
{"formula": "Ti6Zn2CN", "space_group": "Fm-3m", "property": "electron–phonon coupling and superconductivity", "method": {"name": "An attempt at harmonic phonons and their coupling to the electrons by linear response in r²SCAN, without spin–orbit coupling, and then at the isotropic Eliashberg equations, with an assumed μ* of 0.13, the conventional value (arXiv:cond-mat/9604124), which we take at the phonons' root mean square energy", "program": "dft", "known_error": "In our tests on 39 superconductors it gave 0.3 to 5.5 times the measured transition temperature, and typically 1.3 times, on 20 its λ was typically 1.5 times the value inferred from experiment, and a few metals that hardly superconduct, or don't, got transitions of up to 12 K."}, "notes": ["The DFT code relaxed the crystal again in r²SCAN, where its volume is the same. Linear response gave its harmonic phonons and their coupling to the electrons, on a mesh that stands for a supercell 12 Å wide. The electrons' smearing of 0.4 eV, with which the phonons were calculated, can hide a weak charge-density wave. For the sums over the Fermi surface, the phonons and their coupling were interpolated onto a much denser mesh.", "Spin fluctuations are left out, and if they are strong here they would lower the transition, or remove it."], "caution": "Some of these results are doubtful; see the notes after them.", "structure": {"cell": {"a": 8.234}, "sites": [["Ti", "24e", 0.2506, 0, 0], ["Zn", "8c", 0.25, 0.25, 0.25], ["C", "4a", 0, 0, 0], ["N", "4b", 0.5, 0.5, 0.5]], "relaxed_in": "r²SCAN", "starting_structure": "a calculated one from the Alexandria database"}, "values": {"electron_phonon_coupling_lambda": null, "superconducting_temperature_K": null}, "ground_state": {"method": "r²SCAN", "program": "dft", "energy_above_hull_meV_per_atom": 11, "magnetic_order": "ferromagnetic", "kind_of_order_is_decided_in_this_method": false}, "notes_on_the_results": {"notes": ["No value is given. The ground state has moments, which a run in PBEsol didn't keep, and this calculation is of the crystal without them.", "The run's numbers follow all the same. They may be far off.", "Coupling: λ = 0.36, with 0.69 states per eV per atom at r²SCAN's Fermi level. The density of states is averaged over much less than 0.1 eV, and a mean over that range differs from it. The phonons that couple have a logarithmic mean of 24.2 meV and a root mean square of 30.2 meV, so λ⟨ω²⟩ = 328 meV². That product goes inversely as the mass of the atoms that move, so it weighs light atoms most, and compares the strength of scattering only between crystals of like masses. The highest phonon is 87.5 meV.", "Phonons under 26.8 meV give half of λ. By wavevector, the 47% of the zone that couples most strongly gives half. The three lowest of the 30 branches give 13%. By the atoms that move, Ti gives 0.27, Zn gives 0.06, C gives 0.01 and N gives 0.01.", "Transition: the isotropic Eliashberg equations give 0.18 K with an assumed repulsion of μ* = 0.13 at the phonons' root mean square energy, 0.53 K with 0.10 and none down to 0.1 K with 0.16. McMillan's formula gives 0.20 K, and Allen and Dynes's 0.20 K.", "The anisotropic equations, which let the gap vary over the Fermi surface as it can in a clean crystal, and follow the density of states away from the Fermi level, give 0.19 K. At a quarter of that temperature, the middle 90% of the states at the Fermi level have gaps of 0.025 to 0.030 meV, a spread of 19% of their mean. With a transition under 1 K, that spread is unsure, and isn't among the values.", "The coupling makes the electrons 1 + λ = 1.36 times as heavy, and with that their heat capacity over the temperature is γ = 22.13 mJ/(mol K²) per formula unit. The bands alone give a plasma energy of E = 3.4 eV and a Fermi speed of v = 0.30 × 10⁶ m/s, in the mean over directions. Without defects, the London penetration depth is then ħc√(1 + λ)/E = 68 nm. Mitrović's fit gives a superconducting gap of Δ = 0.0266 meV for the isotropic transition, and so a coherence length of ħv/(πΔ(1 + λ)) = 1720 nm.", "With an eighth of the points on the mesh for the Fermi surface, λ comes out within 1%, and the transition within 0.1 K. The full mesh's density of states is within 3% of the converged one. The phonons' own mesh wasn't refined.", "The remaining notes are on the crystal's structure and ground state.", "The magnetic order is undecided, since the lowest states are too close to rank with confidence. DFT often gives a metal weak moments that the real one lacks, so this one's may not be real."]}, "run_times": {"this_property": ["r²SCAN single point, 2 runs (10 atoms): 7 s (4×4×4 k-mesh) and 14 s (9×9×9 k-mesh) on 4 vCPUs (Intel Xeon).", "r²SCAN relaxation (10 atoms, 7×7×7 k-mesh, 2 steps): 13 s on 4 vCPUs (Intel Xeon).", "r²SCAN DFPT electron–phonon coupling with its ground state, Boltzmann resistivity and Eliashberg equations (10 atoms, 6×6×6 k-mesh, 2×2×2 q-mesh, 18×18×18 fine k- and q-mesh): 17 min on 16 vCPUs (Intel Xeon).", "Together these used 4.5 vCPU-hours."]}}